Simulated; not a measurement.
{"formula": "LaNi2SiH", "space_group": "Cmcm", "property": "band gap", "method": {"name": "HSE06, without phonons or spin–orbit coupling", "program": "dft", "known_error": "In our tests HSE06 closed several narrow gaps, of up to 0.3 eV, and an optical one of 0.75 eV. A zero can also be false where the real crystal has a lower symmetry."}, "values": {"band_gap_eV": 0.0}, "structure": {"cell": {"a": 3.866, "b": 10.722, "c": 6.628}, "sites": [["La", "4c", 0, 0.4356, 0.25], ["Ni", "8f", 0, 0.1742, 0.0596], ["Si", "4c", 0, 0.7178, 0.25], ["H", "4a", 0, 0, 0]], "relaxed_in": "r²SCAN", "starting_structure": "a calculated one from the Alexandria database"}, "ground_state": {"method": "r²SCAN", "program": "dft", "energy_above_hull_meV_per_atom": 14, "band_gap_eV": 0.0, "magnetic_order": "none"}, "run_times": {"this_property": ["HSE06 single point with band energies (10 atoms, 108 k-points, bands at 13 k-points): 37 s on 16 vCPUs (Intel Xeon).", "HSE06 single point (10 atoms, 108 k-points): 9 s on 16 vCPUs (AMD EPYC).", "Together these used 12 vCPU-minutes."]}}